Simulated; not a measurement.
{"formula": "PbNp2Br8", "space_group": "C2/m", "property": "refractive index and optical absorption", "method": {"name": "r²SCAN+rVV10 by independent particles, moved to HSE06's gap, without excitons, local fields, phonons or spin–orbit coupling", "program": "dft", "known_error": "We have no test on magnets, and in our tests on 54 other crystals with direct gaps over 1.2 eV, it missed the refractive index measured below the gap by 3% on average."}, "notes": ["Spin–orbit coupling, which is left out, splits a partly filled f shell, and may change the gap and this spectrum markedly.", "The onsets share the error of HSE06's gap. We have no test on such magnets, and in our tests on four magnetic dioxides of actinides HSE06 missed the measured gap by 0.3 eV on average.", "The remaining notes are on the crystal's structure and ground state.", "A partly filled 5f shell has several states in r²SCAN, and a calculation can end in one that is up to 0.1 eV per atom above the lowest, with another gap and another ranking of the magnetic orders.", "The ground state's moments on neptunium are the spins alone, without the orbital moments that spin–orbit coupling brings. The real moments on neptunium, and their order, may be quite different, or they may vanish.", "r²SCAN puts the filled 5f levels of neptunium too high and the empty ones too low, so the real gap may be much wider than r²SCAN's, as it was by 1.5 to 2 eV in our tests of three dioxides.", "With spin–orbit coupling a gap in r²SCAN+rVV10 is usually too narrow, so it needn't be nearer the real one than the gap without.", "r²SCAN+rVV10 can choose the wrong magnetic order, or give one to a crystal that really has none."], "caution": "The crystal's structure or ground state is in some doubt; see the notes after the results.", "structure": {"cell": {"a": 21.698, "b": 4.194, "c": 7.725, "beta": 90.57}, "sites": [["Pb", "2a", 0, 0, 0], ["Np", "4i", 0.339, 0, 0.6653], ["Br", "4i", 0.1107, 0, 0.5527], ["Br", "4i", 0.1407, 0, 0.0484], ["Br", "4i", 0.2636, 0, 0.3168], ["Br", "4i", 0.48, 0, 0.7306]], "relaxed_in": "r²SCAN+rVV10", "starting_structure": "a calculated one from the Alexandria database"}, "values": {"refractive_index_at_long_wavelengths": 2.07, "electronic_permittivity": 4.27, "refractive_index_at_589_nm": 2.14, "refractive_index_at_589_nm_by_polarisation": {"at 41° from c": 2.02, "at 42° from a": 2.18, "along b": 2.21}, "birefringence_at_long_wavelengths": 0.154, "birefringence_at_589_nm": 0.192, "abbe_number": 19, "onset_of_direct_absorption_at_1_per_μm_eV": 3.12, "onset_above_band_gap_eV": 0.04, "onset_of_direct_absorption_at_10_per_μm_eV": 4.53, "direct_absorption_at_589_nm_per_μm": 0, "efficiency_of_an_ideal_solar_cell_0.5_μm_thick_by_direct_absorption_percent": 3.1}, "ground_state": {"method": "r²SCAN+rVV10", "program": "dft", "energy_above_hull_meV_per_atom": 43, "magnetic_order": "ferromagnetic", "kind_of_order_is_decided_in_this_method": false}, "notes_on_the_results": {"notes": ["Every transition is moved up by 1.31 eV, which makes the least direct gap 3.12 eV, as in HSE06. The band gap in HSE06 is 3.08 eV, and without phonons nothing is absorbed between the two.", "The transition across r²SCAN+rVV10's least direct gap, at Γ, is weak: its Kane energy 2|p|²/m is 0.25 eV, as a mean over polarisations. That is summed over the 3 transitions within about 0.03 eV of the lowest. The first transition at that point whose mean Kane energy is 1 eV or more lies 1.87 eV higher.", "Some polarisation reaches 1 per μm at 3.12 eV, and at 3.27 eV all of them do, a spread of 0.15 eV. The first polarisation lies along b and the last at 23° from a, 90° apart.", "Up to 10 eV, the mean ε₂, smoothed by 0.1 eV, has peaks of 0.57 at 3.2 eV, 0.77 at 4.0 eV, 6.5 at 6.3 eV and 5.4 at 8.6 eV.", "Sunlight (AM1.5G) offers 1.4 mA/cm² above the band gap of 3.08 eV, of which a film 500 nm thick on a mirror, with no reflection at its front, absorbs 1.2. With only the radiative loss of a perfect absorber with that gap, a film's efficiency would be 3.1%.", "In a magnet one shift for all transitions is crude, and those within an ion's own shell, which colour many such crystals, are missing. Local fields would lower the index and the absorption most for light polarised perpendicular to its layers. In our tests on four layered semiconductors, that index less the one within the layers was 0.2 to 0.6 too high, so a large birefringence may be half the real one, and a small one many times too small or of the wrong sign. With Pb and Np, spin–orbit coupling could lower the edge by anything from almost nothing to about 1.2 eV, and no value from this spectrum is corrected for that. If p, d or f levels of Pb and Np form a band edge, spin–orbit coupling mixes them, which can brighten a weak or forbidden transition, though not one that parity forbids, and can shrink the spread between polarisations. r²SCAN+rVV10 misplaces the f levels of Np, so the transitions from or to them are unreliable.", "The remaining notes are on the crystal's structure and ground state.", "The magnetic order is undecided, since the lowest states are too close to rank with confidence.", "The gap depends on the order: in r²SCAN+rVV10 and on the same k-points, another state, with opposed spins and no net moment, has a gap that is 0.05 eV wider."]}, "run_times": {"this_property": ["HSE06 single point with band energies, 2 runs (11 atoms, 25 k-points, bands at 6 k-points, spin-polarised): 5.4 to 8.7 min each on 16 vCPUs (Intel Xeon).", "PBEsol+U single point, 2 runs (11 atoms, 10 k-points, spin-polarised): 13 to 75 s each on 4 vCPUs (Intel Xeon).", "PBEsol+U search for the lowest filling of the orbitals (11 atoms, 10 k-points, spin-polarised, light settings): 58 s on 4 vCPUs (Intel Xeon).", "r²SCAN+rVV10 single point with independent-particle optics, 2 runs (11 atoms, 150 k-points, spin-polarised): 70 s (1 k-point for the optics, 46 empty bands) and 9.2 min (86 empty bands, k·p interpolation between the k-points) on 16 vCPUs.", "Together these used 6.7 vCPU-hours."]}}